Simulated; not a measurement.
{"formula": "MnVS3", "space_group": "P2_1/m", "property": "relaxed structure and formation energy", "method": {"name": "r²SCAN", "program": "dft", "known_error": "On magnetic metals in our tests, it missed measured formation enthalpies by 0.08 eV per atom and volumes by 2% on average. Its competing phases and elements may have used one too. Put on one zero, their energies agreed within 0.13 meV per atom in nine of ten, but about one magnetic run in fifty ended in another state."}, "notes": ["A learned potential took the relaxation's first steps, and DFT finished it. No distortion of lower symmetry was looked for, except any that an order of spins or orbitals brings, so the crystal may be unstable against one.", "The hull is built from a list of measured and predicted phases of these elements, in the same method. Most of those were relaxed by a learned potential and then loosely by DFT, which in a few left the potential's cell as it was.", "In our tests the cohesive energies of 22 transition metals missed by 0.4 eV per atom on average, and a compound carries its elements' errors in proportion.", "The states at the Fermi level are averaged over about 0.1 eV.", "A label such as S1 counts that element's sites, in the structure's order.", "Our list of phases has no other structure of this formula, so none was compared.", "Without a U, r²SCAN can turn an insulating sulfide or selenide with moments into a metal, as r²SCAN did GaV₄S₈ in our tests, though most such metals had no gap in HSE06 either.", "r²SCAN can give a metal moments that are too large, or that the real one lacks, and can choose the wrong order."], "caution": "Some of these results are doubtful; see the notes after them.", "values": {"formation_energy_eV_per_atom": -1.042, "energy_above_hull_meV_per_atom": 39, "cohesive_energy_eV_per_atom": 4.39, "band_gap_eV": 0.0, "states_at_fermi_level_per_eV_per_atom": 0.34, "unenhanced_sommerfeld_coefficient_mJ_per_K2_per_mol_of_atoms": 0.79, "density_g_per_cm3": 3.82, "volume_Å3_per_atom": 17.57, "magnetic_order": "antiferromagnetic", "kind_of_order_is_decided_in_this_method": true, "net_moment_μB_per_formula_unit": 0.0, "dimensions_of_bonding": 3, "is_polar": false, "nearest_neighbours_Å": {"V–S": 2.28, "Mn–S": 2.34}, "neighbours": {"Mn": "6 S at 2.34 to 2.58 Å and 1 V at 3.07 Å [MnS₆ octahedron, angles 84 to 96°]", "V": "6 S at 2.28 to 2.52 Å, 1 Mn at 3.07 Å and 2 V at 3.10 Å [VS₆ octahedron, uneven bonds, angles 85 to 97°]", "S1": "3 Mn (1 at 2.44 and 2 at 2.58 Å) and 2 V at 2.52 Å", "S2": "3 V (1 at 2.28 and 2 at 2.38 Å)", "S3": "3 Mn (1 at 2.34 and 2 at 2.41 Å) and 1 V at 2.51 Å"}, "shortest_distances_of_other_pairs_Å": {"Mn–Mn": 3.29}, "lowest_mixture_of_other_formulas": [{"formula": "MnV4S8", "space_group": "P-1", "share_of_atoms": 0.65, "formation_energy_eV_per_atom": -1.138, "structure_is_by_analogy": true}, {"formula": "MnS", "space_group": "F-43m", "share_of_atoms": 0.2, "formation_energy_eV_per_atom": -1.12, "structure_is_from": "the Materials Project"}, {"formula": "MnS2", "space_group": "P-3m1", "share_of_atoms": 0.15, "formation_energy_eV_per_atom": -0.782, "structure_is_by_analogy": true}], "energy_above_that_mixture_meV_per_atom": 39}, "structure": {"cell": {"a": 6.057, "b": 3.519, "c": 8.457, "beta": 102.9}, "sites": [["Mn", "2e", 0.2234, 0.25, 0.4828], ["V", "2e", 0.3869, 0.25, 0.8535], ["S", "2e", 0.5291, 0.25, 0.3377], ["S", "2e", 0.7487, 0.25, 1.0046], ["S", "2e", 0.996, 0.25, 0.6733]], "relaxed_in": "r²SCAN", "before_relaxation": {"source": "a calculated one from the Alexandria database", "space_group": "P2_1/m", "cell": {"a": 6.064, "b": 3.262, "c": 8.284, "beta": 104.7}, "sites": [["Mn", "2e", 0.2187, 0.25, 0.4917], ["V", "2e", 0.3814, 0.25, 0.8586], ["S", "2e", 0.5303, 0.25, 0.3396], ["S", "2e", 0.7578, 0.25, 0.9942], ["S", "2e", 0.9891, 0.25, 0.6778]]}}, "notes_on_the_results": {"notes": ["In a separate calculation of its elastic constants at 0 K, a strain lowered the structure's energy, so it came out mechanically unstable. These values are for it undistorted.", "The formation energy is relative to antiferromagnetic δ-Mn (lower in r²SCAN than its usual form), bcc V and orthorhombic S₈.", "The MnS in the mixture lies 45 meV per atom below its usual form, which is in space group Fm-3m (COD 9008675).", "The relaxed crystal is itself among the listed phases, one from Alexandria."]}, "run_times": {"relaxation_and_ground_state": ["The learned potential PET-OMat, first guess at the structure, which DFT may not use (10 atoms): 9 s on 4 vCPUs (Intel Xeon).", "r²SCAN single point (10 atoms, 60 k-points, spin-polarised): 14 s on 4 vCPUs (AMD EPYC).", "r²SCAN single point, 41 runs (spin-polarised): from 5 s (10 atoms, 180 k-points, light settings) to 23 s (20 atoms, 280 k-points) on 16 vCPUs (AMD EPYC), summing to 6.8 min.", "r²SCAN relaxation, 6 runs (spin-polarised): from 15 s (10 atoms, 216 k-points, 3 steps) to 41 s (20 atoms, 120 k-points, 7 steps) on 16 vCPUs (AMD EPYC), summing to 2.5 min.", "r²SCAN single point with band energies (20 atoms, 280 k-points, bands at 187 k-points, spin-polarised): 45 s on 16 vCPUs (AMD EPYC).", "Together these used 2.7 vCPU-hours."]}}